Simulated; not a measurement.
{"formula": "C3H6NO5PZn", "space_group": "P2_1/c", "property": "effective masses", "method": {"name": "r²SCAN+rVV10 without spin–orbit coupling or phonons, as the bare bands' conductivity masses, averaged over each edge's carriers at 300 K", "program": "The DFT code and BoltzTraP2 26.3.1"}, "notes": ["A carrier's mass is the harmonic mean over directions.", "The distance to the next band is the least at one k-point, among the states within 0.1 eV of the edge.", "A density-of-states mass gives the effective density of states at 300 K, and can lie under the conductivity mass where a band isn't parabolic.", "Coordinates of k are in the reciprocal axes of the conventional cell.", "The remaining notes are on the crystal's structure and ground state.", "The gap in r²SCAN+rVV10 is typically 20 to 30% too narrow, by our tests."], "caution": "Some of these results are doubtful; see the notes after them.", "structure": {"cell": {"a": 8.161, "b": 9.777, "c": 8.71, "beta": 108.97}, "sites": [["N", "4e", 0.192, 0.0482, 0.4317], ["H", "4e", 0.1233, 0.5311, 0.6186], ["H", "4e", 0.1063, 0.5328, 0.8933], ["H", "4e", 0.1516, 0.1048, 0.513], ["H", "4e", 0.2237, 0.1085, 0.0554], ["H", "4e", 0.3098, 0.2049, 0.3395], ["H", "4e", 0.3104, 0.0062, 0.4948], ["Zn", "4e", 0.346, 0.6864, 0.3577], ["C", "4e", 0.0319, 0.2125, 0.2215], ["C", "4e", 0.2015, 0.1339, 0.2933], ["C", "4e", 0.2285, 0.0438, 0.1595], ["P", "4e", 0.4342, 0.5464, 0.7207], ["O", "4e", 0.0328, 0.1831, 0.6397], ["O", "4e", 0.0978, 0.6594, 0.2519], ["O", "4e", 0.4415, 0.6341, 0.5801], ["O", "4e", 0.4232, 0.5608, 0.2254], ["O", "4e", 0.4401, 0.6323, 0.8697]], "relaxed_in": "r²SCAN+rVV10", "starting_structure": "a measured one from the Crystallography Open Database"}, "values": {"electron_mass_mₑ": 3.2, "electron_masses_by_direction_mₑ": {"at 6° from the normal to the ab plane": 1.9, "along b": 3.2, "at 6° from a": 11}, "electron_density_of_states_mass_mₑ": 2.7, "effective_density_of_conduction_states_at_300_K_per_cm3": 1.1e+20, "conduction_bottom_at": "Γ", "distance_to_the_next_conduction_band_eV": 0.01, "hole_mass_mₑ": 4.9, "hole_masses_by_direction_mₑ": {"along c": 2.5, "along b": 5.0, "normal to the bc plane": 46}, "hole_density_of_states_mass_mₑ": 6.4, "effective_density_of_valence_states_at_300_K_per_cm3": 4e+20, "valence_top_at": "zone-boundary point k = (0.5, 0, 0)", "distance_to_the_next_valence_band_eV": 0.0}, "ground_state": {"method": "r²SCAN+rVV10", "program": "dft", "energy_above_hull_meV_per_atom": 133, "magnetic_order": "none"}, "notes_on_the_results": {"notes": ["The valence band comes within 0.02 eV of its top at Γ too."], "on_the_method": {"known_error": "We have no test on bands as narrow as its electrons' and holes', whose masses depend strongly on the functional, and whose real carriers often hop as small polarons."}}, "run_times": {"this_property": ["r²SCAN+rVV10 single point with band energies, 6 runs (68 atoms, 16 k-points): from 11 s (bands at 1 k-point) to 76 s (bands at 320 k-points) on 16 vCPUs (AMD EPYC), summing to 4.5 min.", "BoltzTraP2, band interpolation and Boltzmann transport (68 atoms, 13 bands, 422 irreducible k-points): 5 s on 4 vCPUs (AMD EPYC).", "Together these used 72 vCPU-minutes."]}}